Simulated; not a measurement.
{"formula": "K2CrCl5·H2O", "space_group": "Pnma", "property": "refractive index and optical absorption", "method": {"name": "r²SCAN+U by independent particles, moved to HSE06's gap, without excitons, local fields, phonons or spin–orbit coupling", "program": "dft", "known_error": "We have no test on magnets, and in our tests on 54 other crystals with direct gaps over 1.2 eV, it missed the refractive index measured below the gap by 3% on average."}, "notes": ["In a magnet one shift for all transitions is crude, and those within an ion's own shell, which colour many such crystals, are missing.", "The onsets share the error of HSE06's gap. In our tests on 44 magnetic insulators of 3d metals, HSE06 missed the measured gap, mostly an edge of absorption, by 0.7 eV on average, and was usually too wide.", "Coordinates of k are in the reciprocal axes of the conventional cell.", "The remaining notes are on the crystal's structure and ground state.", "In our tests on five chlorides and bromides, the gap in r²SCAN with a U was up to 1.5 eV too narrow.", "r²SCAN+U can choose the wrong magnetic order, or give one to a crystal that really has none."], "structure": {"cell": {"a": 13.546, "b": 9.243, "c": 7.419}, "sites": [["K", "8d", 0.1522, 0.0016, 0.1254], ["Cr", "4c", 0.3948, 0.25, 0.1938], ["O", "4c", 0.0199, 0.25, 0.4519], ["H", "8d", 0.0371, 0.1647, 0.5235], ["Cl", "4c", 0.2521, 0.25, 0.3713], ["Cl", "4c", 0.2993, 0.25, 0.9267], ["Cl", "4c", 0.492, 0.25, 0.4599], ["Cl", "8d", 0.1001, 0.0047, 0.6937]], "relaxed_in": "r²SCAN+U (U = 1 eV on Cr)", "starting_structure": "a calculated one from the Materials Project"}, "values": {"refractive_index_at_long_wavelengths": 1.7, "electronic_permittivity": 2.88, "refractive_index_at_589_nm": 1.73, "refractive_index_at_589_nm_by_polarisation": {"along a": 1.7, "along b": 1.75, "along c": 1.73}, "birefringence_at_long_wavelengths": 0.05, "birefringence_at_589_nm": 0.055, "abbe_number": 31, "onset_of_direct_absorption_at_1_per_μm_eV": 4.4, "onset_above_band_gap_eV": 0.11, "onset_of_direct_absorption_at_10_per_μm_eV": 4.79, "direct_absorption_at_589_nm_per_μm": 0, "efficiency_of_an_ideal_solar_cell_0.5_μm_thick_by_direct_absorption_percent": 0.0}, "ground_state": {"method": "r²SCAN+U", "program": "dft", "energy_above_hull_meV_per_atom": 0, "magnetic_order": "antiferromagnetic"}, "notes_on_the_results": {"notes": ["Every transition is moved up by 1.14 eV, which makes the least direct gap 4.30 eV, as in HSE06. That is also its band gap.", "The transition across r²SCAN+U's least direct gap, at the zone-boundary point k = (0, 0, 0.5), is forbidden or nearly so: its Kane energy 2|p|²/m is under 0.01 eV. The first transition at that point whose mean Kane energy is 1 eV or more lies 1.60 eV higher.", "The polarisations' onsets lie close together: their spread, from where one reaches 1 per μm to where all do, is 0.05 eV.", "Up to 11 eV, the mean ε₂, smoothed by 0.1 eV, has peaks of 1.4 at 5.0 eV, 3.0 at 6.3 eV and 1.6 at 8.1 eV."]}, "run_times": {"this_property": ["HSE06 single point with band energies (44 atoms, 8 k-points, bands at 4 k-points, spin-polarised): 72 s on 32 vCPUs (AMD EPYC).", "r²SCAN+U single point with independent-particle optics (44 atoms, 48 k-points, 24-point k-mesh for the optics, 345 bands, k·p interpolation between the k-points, spin-polarised): 3.9 min on 16 vCPUs (AMD EPYC).", "r²SCAN+U single point with independent-particle optics (44 atoms, 48 k-points, 1 k-point for the optics, 101 empty bands, spin-polarised): 3.5 min on 16 vCPUs (AMD EPYC).", "Together these used 2.6 vCPU-hours."]}}